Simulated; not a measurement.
{"formula": "PdPtSbO6", "space_group": "C2/c", "property": "relaxed structure and formation energy", "method": {"name": "r²SCAN", "program": "dft", "known_error": "On oxides and halides in our tests, it missed measured formation enthalpies by 0.07 eV per atom and volumes by 1% on average. Its competing phases and elements may have used any of our builds. Put on one zero, their energies agreed within 0.13 meV per atom in nine of ten, but about one magnetic run in fifty ended in another state."}, "notes": ["A learned potential took the relaxation's first steps, and DFT finished it. No distortion of lower symmetry was looked for, except any that an order of spins or orbitals brings, so the crystal may be unstable against one.", "The values with spin–orbit coupling rest on a further run, with no atom moved and the spins started along c. All the others leave it out.", "The hull is built from a list of measured and predicted phases of these elements, in the same method. Most of those were relaxed by a learned potential and then loosely by DFT, which in a few left the potential's cell as it was.", "In our tests the cohesive energies of 22 transition metals missed by 0.4 eV per atom on average, and a compound carries its elements' errors in proportion.", "A label such as O1 counts that element's sites, in the structure's order.", "The formation energy is relative to fcc Pd (ferromagnetic in r²SCAN, unlike the real metal; the moments lower that metal by about 10 meV per Pd atom), fcc Pt, rhombohedral Sb and O₂ molecules.", "Our list of phases has no other structure of this formula, so none was compared.", "Its gap is called direct or indirect in the zone of the magnetic cell, which is twice as large as the crystal's primitive cell and folds its bands.", "r²SCAN can choose the wrong magnetic order, or give one to a crystal that really has none."], "caution": "Some of these results are doubtful; see the notes after them.", "structure": {"cell": {"a": 5.27, "b": 8.842, "c": 8.816, "beta": 92.99}, "sites": [["Pd", "4a", 0, 0, 0], ["Pt", "4e", 0, 0.329, 0.25], ["Sb", "4e", 0, 0.6632, 0.25], ["O", "8f", 0.1411, 0.4968, 0.1304], ["O", "8f", 0.1678, 0.1778, 0.6292], ["O", "8f", 0.1697, 0.1716, 0.1255]], "relaxed_in": "r²SCAN", "before_relaxation": {"source": "a calculated one from the Alexandria database", "space_group": "P-31c", "cell": {"a": 5.246, "c": 8.939}, "sites": [["Pd", "2b", 0, 0, 0], ["Pt", "2c", "1/3", "2/3", 0.25], ["Sb", "2d", "2/3", "1/3", 0.25], ["O", "12i", 0.0003, 0.3499, 0.1275]]}}, "values": {"formation_energy_eV_per_atom": -0.848, "energy_above_hull_meV_per_atom": 62, "cohesive_energy_eV_per_atom": 4.11, "band_gap_eV": 0.08, "gap_is_direct": false, "least_direct_gap_eV": 0.2, "density_g_per_cm3": 8.41, "volume_Å3_per_atom": 11.4, "magnetic_order": "antiferromagnetic", "kind_of_order_is_decided_in_this_method": true, "net_moment_μB_per_formula_unit": 0.0, "formation_energy_with_spin_orbit_eV_per_atom": -0.855, "band_gap_with_spin_orbit_eV": 0.09, "dimensions_of_bonding": 3, "is_polar": false, "nearest_neighbours_Å": {"Sb–O": 1.98, "Pt–O": 1.99, "Pd–O": 2.05}, "neighbours": {"Pd": "6 O (2 at 2.05, 2 at 2.11 and 2 at 2.26 Å) [PdO₆ octahedron, uneven bonds, angles 84 to 96°]", "Pt": "6 O (2 at 1.99, 2 at 2.00 and 2 at 2.01 Å) [PtO₆ octahedron, angles 82 to 95°]", "Sb": "6 O (2 at 1.98, 2 at 2.00 and 2 at 2.01 Å) [SbO₆ octahedron, angles 83 to 94°]", "O1": "1 Sb at 1.98 Å, 1 Pt at 1.99 Å (Sb–O–Pt 96°) and 1 Pd at 2.26 Å", "O2": "1 Sb at 2.00 Å, 1 Pt at 2.00 Å and 1 Pd at 2.11 Å", "O3": "1 Sb at 2.01 Å, 1 Pt at 2.01 Å and 1 Pd at 2.05 Å"}, "shortest_distances_of_other_pairs_Å": {"Pt–Sb": 2.96, "Pd–Sb": 3.64, "Pd–Pt": 3.65}, "lowest_mixture_of_other_formulas": [{"formula": "PdSbO4", "space_group": "I4_1md", "share_of_atoms": 0.667, "formation_energy_eV_per_atom": -1.052, "structure_is_from": "OQMD"}, {"formula": "PtO2", "space_group": "Pnnm", "share_of_atoms": 0.333, "formation_energy_eV_per_atom": -0.625, "structure_is_from": "the Materials Project"}], "energy_above_that_mixture_meV_per_atom": 62}, "notes_on_the_results": {"notes": ["The crystal's relaxation began in space group P-31c with 18 atoms in the primitive cell, and didn't keep that symmetry.", "Through its 6 O, Pd shares corners with 6 Pt and 6 Sb. Through its 6 O, Pt shares edges with 3 Sb, and corners with 6 Pd. Through its 6 O, Sb shares edges with 3 Pt, and corners with 6 Pd.", "Spin–orbit coupling changes the gap by at most a third, and on average narrows the direct gaps by under a third of the least one, so the bands are taken not to be inverted by it. Its band edges weren't searched for again with spin–orbit coupling, so its gap with that may be too wide.", "Without a U, the gap in r²SCAN of a compound with moments on an open d shell can be several times too narrow."]}, "run_times": {"relaxation_and_ground_state": ["The learned potential PET-MAD, first guess at the structure, which DFT may not use (18 atoms): 14 s on 4 vCPUs (AMD EPYC).", "r²SCAN single point, 3 runs (18 atoms): from 6 s (196 k-points, light settings) to 10 s (144 k-points, spin-polarised, light settings) on 4 vCPUs (AMD EPYC), summing to 24 s.", "r²SCAN single point, 23 runs (spin-polarised): from 6 s (18 atoms, 196 k-points, light settings) to 1.8 min (36 atoms, 300 k-points) on 16 vCPUs (AMD EPYC), summing to 13 min.", "r²SCAN relaxation, 5 runs (spin-polarised): from 19 s (18 atoms, 245 k-points, 6 steps) to 3.4 min (36 atoms, 300 k-points, 7 steps) on 16 vCPUs, summing to 7.6 min.", "r²SCAN single point with band energies, 4 runs (36 atoms, spin-polarised): from 35 s (72 k-points, bands at 15 k-points) to 2.5 min (300 k-points, bands at 201 k-points) on 16 vCPUs (AMD EPYC), summing to 6.2 min.", "r²SCAN+SOC single point with band energies (36 atoms, 72 k-points, bands at 15 k-points): 1.8 min on 16 vCPUs (AMD EPYC).", "Together these used 7.6 vCPU-hours."]}}